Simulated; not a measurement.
{"formula": "HfOsGe", "space_group": "P-62m", "property": "plasma frequency and Fermi velocity", "method": {"name": "r²SCAN", "program": "The DFT code and BoltzTraP2 26.3.1", "known_error": "In our tests on 28 metals, its plasma frequencies missed the measured ones by 13% in the median and were mostly too high, most of all in the magnets Fe and FeSn, at 1.7 and 2.6 times the measured."}, "notes": ["BoltzTraP2 interpolated the bands from 312 irreducible k-points. The sums over the Fermi surface are at 300 K, without spin–orbit coupling. The plasma frequency is Drude's, unscreened. All electrons are taken to have one mean free path λ, which isn't calculated. Correlations that make electrons heavier are left out.", "The remaining notes are on the crystal's structure and ground state.", "A real form can lie above another if it is made at high pressure or temperature. DFT can also misrank two forms, as r²SCAN puts rutile above anatase, and hcp Co above bcc."], "values": {"plasma_frequency_eV": 4.16, "rms_fermi_velocity_1e5_m_per_s": 5.3, "resistivity_times_mean_free_path_1e-16_ohm_m2": 16.2, "lowest_plasma_frequency_eV": 2.32, "highest_plasma_frequency_eV": 6.41, "resistivity_times_mean_free_path_along_best_axis_1e-16_ohm_m2": 7.44, "resistivity_times_mean_free_path_along_worst_axis_1e-16_ohm_m2": 39.8}, "structure": {"cell": {"a": 6.689, "c": 3.784}, "sites": [["Hf", "3f", 0.4163, 0, 0], ["Os", "3g", 0.7535, 0, 0.5], ["Ge", "1a", 0, 0, 0], ["Ge", "2d", "1/3", "2/3", 0.5]], "relaxed_in": "r²SCAN", "starting_structure": "a calculated one from the Materials Project"}, "ground_state": {"method": "r²SCAN", "program": "dft", "energy_above_hull_meV_per_atom": 26, "magnetic_order": "none"}, "notes_on_the_results": {"notes": ["The plasma frequency is 2.32 eV in the ab plane and 6.41 along c, with a root mean square of 4.16. On their own k-mesh, these sums have 0.38 states per eV and atom at the Fermi level.", "The resistivity times λ is 39.8 × 10⁻¹⁶ Ω m² in the ab plane and 7.44 along c, with a harmonic mean of 16.2.", "The remaining notes are on the crystal's structure and ground state.", "The crystal lies 26 meV per atom above another structure of this formula, one built by analogy with a form of HfOsSi, in space group Ima2."]}, "run_times": {"this_property": ["r²SCAN single point with band energies, 2 runs (9 atoms, 396 k-points): 33 s (bands at 56 k-points) and 42 s (bands at 126 k-points) on 4 vCPUs (AMD EPYC).", "r²SCAN single point with band energies, 3 runs (9 atoms, 396 k-points): from 19 s (bands at 312 k-points) to 26 s (bands at 320 k-points) on 16 vCPUs (AMD EPYC), summing to 70 s.", "BoltzTraP2, band interpolation and Boltzmann transport, 3 runs (9 atoms, 5 bands): from 5 s (56 irreducible k-points) to 7 s (312 irreducible k-points) on 4 vCPUs (AMD EPYC), summing to 17 s.", "Together these used 25 vCPU-minutes."]}}